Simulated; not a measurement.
{"formula": "BaZnZr2N4", "space_group": "Cmcm", "property": "infrared spectrum", "method": {"name": "r²SCAN, from the harmonic vibrations at Γ and the Born charges", "program": "dft", "known_error": "In our tests of r²SCAN on 200 measured infrared and Raman lines of 41 crystals, half of the frequencies were within 1.6% and nine in ten within 7%, soft ones worst, but no intensity was compared with a measurement."}, "notes": ["By symmetry, the optical modes are 7Ag + 5B1g + 2B2g + 7B3g, seen in Raman spectra alone; 8B1u + 8B2u + 5B3u, seen in infrared spectra alone; and 3Au, seen in neither.", "Only a few kinds of bond are examined in naming a mode's motion, so it may also stretch others.", "The lines are at their harmonic, transverse frequencies, and a negative one is imaginary. Stability away from Γ wasn't calculated. Intensities are areas, averaged over directions and for a mole of the formula as it's written. A relative one has the largest as 100, and is null where symmetry forbids the line. Brackets give the direction of the field that is absorbed. Only the main shares of the kinetic energy are given."], "caution": "Some of these results are doubtful; see the notes after them.", "values": {"infrared_active_lines": 21, "strongest_line_cm-1": null, "as_calculated_for_the_unstable_structure": {"strongest_line_cm-1": null, "its_intensity_km_per_mol": null, "total_intensity_km_per_mol": 15274, "highest_polar_longitudinal_frequency_cm-1": 752, "lines": [{"frequency_cm-1": -52, "symmetry": "B3u (∥ a)", "relative_intensity": 100, "raman_active": false, "kinetic_energy": "N 49%, Zr 39%"}, {"frequency_cm-1": -38, "symmetry": "Au", "relative_intensity": null, "raman_active": false, "kinetic_energy": "Zr 68%, N 32%"}, {"frequency_cm-1": 58, "symmetry": "B1u (∥ c)", "relative_intensity": 20, "raman_active": false, "kinetic_energy": "Zr 77%, N 20%"}, {"frequency_cm-1": 75, "symmetry": "B1g", "relative_intensity": null, "raman_active": true, "kinetic_energy": "Zr 61%, Ba 25%"}, {"frequency_cm-1": 92, "symmetry": "Ag", "relative_intensity": null, "raman_active": true, "kinetic_energy": "Ba 65%, Zn 30%"}, {"frequency_cm-1": 95, "symmetry": "B1g", "relative_intensity": null, "raman_active": true, "kinetic_energy": "Ba 71%, Zr 29%"}, {"frequency_cm-1": 99, "symmetry": "B2g", "relative_intensity": null, "raman_active": true, "kinetic_energy": "Zr 100%"}, {"frequency_cm-1": 101, "symmetry": "B3g", "relative_intensity": null, "raman_active": true, "kinetic_energy": "Ba 90%"}, {"frequency_cm-1": 114, "symmetry": "B2u (∥ b)", "relative_intensity": 11, "raman_active": false, "kinetic_energy": "Zr 58%, Ba 19%, Zn 18%"}, {"frequency_cm-1": 117, "symmetry": "B1u (∥ c)", "relative_intensity": 19, "raman_active": false, "kinetic_energy": "N 55%, Ba 19%"}, {"frequency_cm-1": 129, "symmetry": "B3u (∥ a)", "relative_intensity": 35, "raman_active": false, "kinetic_energy": "Ba 57%, N 30%"}, {"frequency_cm-1": 130, "symmetry": "B1u (∥ c)", "relative_intensity": 0, "raman_active": false, "kinetic_energy": "Ba 47%, Zr 31%, N 18%"}, {"frequency_cm-1": 135, "symmetry": "Au", "relative_intensity": null, "raman_active": false, "kinetic_energy": "N 70%, Zr 30%"}, {"frequency_cm-1": 162, "symmetry": "B2u (∥ b)", "relative_intensity": 17, "raman_active": false, "kinetic_energy": "Zr 58%, N 25%, Ba 17%"}, {"frequency_cm-1": 175, "symmetry": "B1g", "relative_intensity": null, "raman_active": true, "kinetic_energy": "Zn 79%"}, {"frequency_cm-1": 184, "symmetry": "Ag", "relative_intensity": null, "raman_active": true, "kinetic_energy": "Zr 53%, Zn 27%, Ba 19%"}, {"frequency_cm-1": 185, "symmetry": "B3g", "relative_intensity": null, "raman_active": true, "kinetic_energy": "Zr 63%, Zn 26%"}, {"frequency_cm-1": 185, "symmetry": "B3u (∥ a)", "relative_intensity": 5, "raman_active": false, "kinetic_energy": "Zn 67%, N 19%"}, {"frequency_cm-1": 205, "symmetry": "B2u (∥ b)", "relative_intensity": 25, "raman_active": false, "kinetic_energy": "Zn 39%, Ba 29%, N 18%"}, {"frequency_cm-1": 228, "symmetry": "B3g", "relative_intensity": null, "raman_active": true, "kinetic_energy": "Zn 59%, Zr 37%"}, {"frequency_cm-1": 234, "symmetry": "Ag", "relative_intensity": null, "raman_active": true, "kinetic_energy": "Zr 53%, Zn 34%"}, {"frequency_cm-1": 256, "symmetry": "B1u (∥ c)", "relative_intensity": 57, "raman_active": false, "kinetic_energy": "N 76%, Zn 21%"}, {"frequency_cm-1": 268, "symmetry": "B2u (∥ b)", "relative_intensity": 66, "raman_active": false, "kinetic_energy": "N 67%, Zn 21%"}, {"frequency_cm-1": 276, "symmetry": "B1u (∥ c)", "relative_intensity": 5, "raman_active": false, "kinetic_energy": "N 41%, Zn 36%, Zr 23%"}, {"frequency_cm-1": 296, "symmetry": "Ag", "relative_intensity": null, "raman_active": true, "kinetic_energy": "Zr 84%"}, {"frequency_cm-1": 298, "symmetry": "B3g", "relative_intensity": null, "raman_active": true, "kinetic_energy": "Zr 88%"}, {"frequency_cm-1": 366, "symmetry": "B2u (∥ b)", "relative_intensity": 20, "raman_active": false, "kinetic_energy": "N 87%"}, {"frequency_cm-1": 373, "symmetry": "B3g", "relative_intensity": null, "raman_active": true, "kinetic_energy": "N 97%"}, {"frequency_cm-1": 378, "symmetry": "B3u (∥ a)", "relative_intensity": 18, "raman_active": false, "kinetic_energy": "N 97%"}, {"frequency_cm-1": 380, "symmetry": "Au", "relative_intensity": null, "raman_active": false, "kinetic_energy": "N 98%"}, {"frequency_cm-1": 387, "symmetry": "B1u (∥ c)", "relative_intensity": 0, "raman_active": false, "kinetic_energy": "N 83%"}, {"frequency_cm-1": 414, "symmetry": "B1g", "relative_intensity": null, "raman_active": true, "kinetic_energy": "N 99%"}, {"frequency_cm-1": 418, "symmetry": "B2g", "relative_intensity": null, "raman_active": true, "kinetic_energy": "N 100%"}, {"frequency_cm-1": 418, "symmetry": "Ag", "relative_intensity": null, "raman_active": true, "kinetic_energy": "N 86%"}, {"frequency_cm-1": 447, "symmetry": "B3g", "relative_intensity": null, "raman_active": true, "kinetic_energy": "N 96%"}, {"frequency_cm-1": 486, "symmetry": "B1u (∥ c)", "relative_intensity": 17, "raman_active": false, "kinetic_energy": "N 97%"}, {"frequency_cm-1": 490, "symmetry": "B2u (∥ b)", "relative_intensity": 3, "raman_active": false, "kinetic_energy": "N 95%"}, {"frequency_cm-1": 497, "symmetry": "Ag", "relative_intensity": null, "raman_active": true, "kinetic_energy": "N 98%"}, {"frequency_cm-1": 539, "symmetry": "B2u (∥ b)", "relative_intensity": 0, "raman_active": false, "kinetic_energy": "N 95%"}, {"frequency_cm-1": 605, "symmetry": "B3u (∥ a)", "relative_intensity": 13, "raman_active": false, "kinetic_energy": "N 91%", "motion": "stretches Zn–N"}, {"frequency_cm-1": 608, "symmetry": "B1g", "relative_intensity": null, "raman_active": true, "kinetic_energy": "N 92%", "motion": "stretches Zn–N"}, {"frequency_cm-1": 661, "symmetry": "B1u (∥ c)", "relative_intensity": 21, "raman_active": false, "kinetic_energy": "N 97%", "motion": "stretches Zn–N"}, {"frequency_cm-1": 689, "symmetry": "B3g", "relative_intensity": null, "raman_active": true, "kinetic_energy": "N 97%", "motion": "stretches Zn–N"}, {"frequency_cm-1": 697, "symmetry": "Ag", "relative_intensity": null, "raman_active": true, "kinetic_energy": "N 99%", "motion": "stretches Zn–N"}, {"frequency_cm-1": 733, "symmetry": "B2u (∥ b)", "relative_intensity": 8, "raman_active": false, "kinetic_energy": "N 94%", "motion": "stretches Zn–N"}]}}, "structure": {"cell": {"a": 3.38, "b": 11.412, "c": 11.536}, "sites": [["Ba", "4c", 0, 0.0986, 0.25], ["Zn", "4c", 0, 0.83, 0.25], ["Zr", "8f", 0, 0.3644, 0.0499], ["N", "4a", 0, 0, 0], ["N", "4c", 0, 0.4189, 0.25], ["N", "8f", 0, 0.2556, 0.5994]], "relaxed_in": "r²SCAN", "starting_structure": "a calculated one from the Alexandria database"}, "ground_state": {"method": "r²SCAN", "program": "dft", "energy_above_hull_meV_per_atom": 0, "magnetic_order": "none"}, "notes_on_the_results": {"notes": ["The mode at 52i cm⁻¹ would give the strongest line if its frequency were real. No line or strength counts as a value, since the structure is unstable.", "The Born charges, as means over directions and each element's atoms, are 2.75 for Ba, 1.47 for Zn, 5.55 for Zr and −3.83 for N. A line's dipole needn't follow from the mean Born charges, since their principal values run from 1.04 to 1.74 for Zn and from −5.36 to −2.05 for N.", "An imaginary frequency means that in r²SCAN the crystal would distort along that vibration. Moving the atoms along the vibration at 52i cm⁻¹ would lower the space group to Ama2.", "The remaining notes are on the crystal's structure and ground state.", "At its size, the gap in r²SCAN is typically 20 to 40% too narrow, by our tests, and can be under half the real one."]}, "run_times": {"this_property": ["r²SCAN DFPT Γ-point phonons, permittivity and Born charges with their ground state (16 atoms, 96 k-points, further k-points of its own for the field's response): 1.7 min on 16 vCPUs (Intel Xeon)."]}}